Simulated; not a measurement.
{"formula": "YSc3O6", "space_group": "Ia-3", "property": "point defect", "of": {"defect": "Zr on Y's site"}, "method": {"name": "r²SCAN supercell at one k-point, searched from several starting structures in PBEsol, corrected for its size, and set against HSE06's band edges, with the energies of the states that are stable or nearly so from a larger supercell of 160 atoms", "program": "VASP 6.6.1, with our DFT code for the band edges and the permittivity, and pydefect 0.10.1 for the correction", "known_error": "Twenty donors' levels were 0.15 eV from measured ones on average, but the seven deeper than 0.1 eV were 0.4 off and the worst 1.4; formation energies were 0.5 eV off for Schottky and Frenkel pairs, nearly all in halides, and a like calculation of neutral oxygen vacancies was 0.8 eV off; those tests had no larger supercell."}, "notes": ["Charges from +1 to −1 were calculated, in a supercell of 80 atoms whose images lie 10.0 Å apart. There, at one mean-value k-point, away from Γ, VASP relaxed eleven defect structures with PBEsol, and then, with r²SCAN, the best at each charge that the defect held. A relaxation stops, often at its first step in the second functional, once it is predicted to gain under 4 meV more in the first or 8 meV in the second, and that gain is counted. One that runs out of steps may have up to 50 meV left. The size correction (after Kumagai and Oba) uses a static permittivity of 17.1.", "Where Zr has a partly filled d or f shell, its levels are less sure, since r²SCAN misplaces such a shell.", "The remaining notes are on the crystal's structure and ground state.", "The gap in r²SCAN is typically 20 to 30% too narrow, by our tests."], "caution": "Some of these results are doubtful; see the notes after them.", "values": {"host_band_gap_eV": 5.41, "stable_charges": [1, 0, -1], "transition_levels": [{"charges": "+1/0", "above_valence_band_eV": 4.83, "below_conduction_band_eV": 0.58, "kind": "electron localised at the defect"}, {"charges": "0/-1", "above_valence_band_eV": null, "below_conduction_band_eV": null}], "formation_energy_with_fermi_level_at_valence_band_top_eV": {"+1": -4.38, "0": 0.46, "-1": 5.55}, "formation_energy_with_fermi_level_in_mid_gap_eV": -1.67, "growth_for_these_energies": {"favours_the_defect": "most", "chemical_potentials_from_elements_at_0_K_eV": {"Zr": -0.2, "Y": -1.28}, "in_equilibrium_with": ["the phases into which the crystal would decompose, in its place", "solid Sc₂O₃ from the Materials Project", "solid Y₃ScO₆ (structure by analogy)", "solid ZrO (structure by analogy)", "solid Y₄Zr₃O₁₂ from the Materials Project"]}, "unpaired_electrons": {"+1": 0, "0": 1, "-1": 0}, "capture_of_a_carrier": {"charge_before": 0, "captures": "hole", "zero_phonon_line_eV": 4.83, "relaxation_energy_eV": 0.94, "mean_phonon_energy_meV": 69, "huang_rhys_factor": 13.6, "classical_barrier_to_nonradiative_capture_eV": 4.02, "emission_peak_if_radiative_eV": 3.89, "emission_width_at_300_K_eV": 0.64}}, "structure": {"cell": {"a": 10.032}, "sites": [["Y", "8a", 0, 0, 0], ["Sc", "24d", 0.2804, 0, 0.25], ["O", "48e", 0.1022, 0.1484, 0.6318]], "relaxed_in": "r²SCAN", "starting_structure": "an ordered model of a disordered alloy, made by putting other elements into a structure from the Materials Project or the Crystallography Open Database and relaxing it with the learned potential PET-OMat"}, "ground_state": {"method": "r²SCAN", "program": "our DFT code", "energy_above_hull_meV_per_atom": 33, "magnetic_order": "none"}, "notes_on_the_results": {"notes": ["Aligned by the mean electrostatic potential, HSE06's valence-band top lies 0.69 eV below r²SCAN's, and its conduction-band bottom 0.54 eV above r²SCAN's, whose gap is 4.19 eV with the supercell's settings. Unless it is said below, a deep level stays put while those edges move, so its depth changes by that edge's shift.", "With r²SCAN, VASP also relaxed the states that are stable or nearly so in a larger supercell, of 160 atoms whose images lie 14.2 Å apart, and corrected them likewise. That changed their energies by +0.02 eV at +1, −0.01 eV at 0 with the electron trapped and +0.04 eV at −1. The results include those changes, while the structures, the relaxation that follows a capture and any other state's energy are the first cell's. Counting from the valence-band top, the first cell alone gave (+1/0) at 4.86 eV; (0/−1) at 5.05 eV.", "At the level (+1/0) the electron is localised on a single Zr (one with 6 O neighbours). Its energy is taken from the orbital that it fills, in the distorted cell with that orbital empty, since r²SCAN would spread it out, and moves with the conduction-band bottom from r²SCAN to HSE06. The level (0/−1) isn't settled, since if the localised electron comes out too deep, it comes out too near the conduction band. The crossing (+1/−1) doesn't depend on that, and lies 4.96 eV above the valence-band top.", "At a charge of +1, it has 6 O at 2.11 Å, where Y had 6 O at 2.24 Å. At a charge of −1, it has 6 O at 2.10 to 2.26 Å, where Y had 6 O at 2.24 Å, and lies 0.3 Å off the site. At a charge of 0 the defect has the localised electron. 68% of its orbital is on one Zr. The Zr's 6 bonds to O, of 2.11 Å, lengthen by 0.07 Å.", "These energies put the crystal 33 meV per atom above its competing phases of other formulas, so it is taken as level with them, which narrows the chemical potentials' range or fixes them.", "At a charge of 0 the defect can capture a hole from the valence-band top, which frees 4.83 eV. The atoms then move, by 1.4 amu^½ Å in mass-weighted distance, and give 0.94 eV to phonons, so the emission peaks at 3.89 eV. Of that relaxation, 0.35 eV is the correction for the cell's size, mostly for the ions' polarisation beyond it. The motion and its forces are only those within the cell. By the forces that set off that motion, the phonons' mean energy is 69 meV, and so the Huang–Rhys factor is 14. That makes the band 0.60 eV wide at half its height in the cold, and 0.64 eV at 300 K. The two states' parabolas cross 4.0 eV up, which is the classical barrier to capture without light. Any error in HSE06's gap passes into these energies. Stiff modes rule the phonons' mean energy, so the Huang–Rhys factor is a lower bound. The hole is taken from its band's edge, though by this method it first traps itself in this crystal, by 0.48 eV, which would lower the zero-phonon line by as much. In our tests in GaN, this method's emission peaks were 0.15 to 0.9 eV too low.", "These numbers aren't settled, and are only for information. Counted from the valence-band top, the runs put the level (0/−1) at 5.09 eV.", "O₂ is taken as no richer than at 1000 K and 1 bar, and all else is at 0 K. With the Fermi level less than 4.38 eV above the valence-band top its energy is below zero, so it would form until it had pushed the Fermi level back.", "The charge 0 is stable by only 0.13 eV, which is within this method's error, so it may not be stable at all. Only the nearest neighbours are listed, so longer bonds may be left out. HSE06 often makes so wide a gap too narrow, by a few tenths of an eV or, in the widest, by over 2 eV, so levels may lie further from one edge or both than is given, and one just inside the true gap may be missed. The edges' error also passes into the formation energies of charged states, and of those with a shallow or localised carrier."]}, "run_times": {"this_property": ["Our DFT code, r²SCAN single point (40 atoms, 3×3×3 k-mesh): 6 s on 16 vCPUs (AMD EPYC).", "Our DFT code, HSE06 single point with band energies (40 atoms, 3×3×3 k-mesh, bands at 4 k-points): 2.9 min on 16 vCPUs (AMD EPYC).", "Our DFT code, r²SCAN single point with band energies (40 atoms, 32 k-points, bands at 4 k-points): 40 s on 4 vCPUs (Intel Xeon Platinum 8259CL).", "Our DFT code, r²SCAN DFPT Γ-point phonons, permittivity and Born charges with their ground state (40 atoms, 3×3×3 k-mesh, further k-points of its own for the field's response): 1.7 min on 16 vCPUs (AMD EPYC).", "pydefect, finite-size charge corrections, 18 runs: 2 to 5 s each on 4 vCPUs (AMD EPYC), summing to 57 s.", "Its runs, timed or not, include those on the perfect crystal, and any on an element, but not those behind its hull of competing phases."]}}